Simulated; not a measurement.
{"formula": "Rb2TbYO4", "space_group": "P-3m1", "property": "point defect", "of": {"defect": "O vacancy", "site": ["O", "2d", "1/3", "2/3", 0.5877]}, "method": {"name": "DD-RSH-CAM supercell at one k-point, with the atoms held where r²SCAN left them after a search in PBEsol, and corrected for its size", "program": "VASP 6.6.1, with our DFT code for the band gap and the permittivities, and pydefect 0.10.1 for the correction", "known_error": "Seven anion vacancies' levels were 0.2 eV from measured ones on average."}, "notes": ["In our tests on nine oxides of Zn, Cd or main-group metals, DD-RSH-CAM's gap was always wider than the measured one, by 0.7 eV on average. So this gap may be too wide, and levels may lie nearer one edge or both than is given.", "The remaining notes are on the crystal's structure and ground state.", "Tb is calculated as trivalent, with its 4f electrons held in the core, so their moment and levels are left out. Its PAW file is pslibrary's, regenerated with an added f projector that was set by agreement with VASP.", "Tb's filled 4f level can really lie above the anions' bands, and narrow the gap greatly.", "The gap in r²SCAN is usually too narrow, unless a real 4f level lies inside it."], "caution": "Some of these results are doubtful; see the notes after them.", "structure": {"cell": {"a": 3.489, "c": 13.017}, "sites": [["Rb", "2d", "1/3", "2/3", 0.2505], ["Tb", "1a", 0, 0, 0], ["Y", "1b", 0, 0, 0.5], ["O", "2d", "1/3", "2/3", 0.5877], ["O", "2d", "1/3", "2/3", 0.9112]], "relaxed_in": "r²SCAN", "starting_structure": "a calculated one from the Open Quantum Materials Database"}, "values": {"host_band_gap_eV": 6.92, "stable_charges": [2, 1, 0], "further_charges_may_be_stable": true, "transition_levels": [{"charges": "+2/+1", "above_valence_band_eV": 3.59, "below_conduction_band_eV": 3.33}, {"charges": "+1/0", "above_valence_band_eV": 5.18, "below_conduction_band_eV": 1.74}]}, "ground_state": {"method": "r²SCAN", "program": "our DFT code", "energy_above_hull_meV_per_atom": 0, "magnetic_order_without_4f_moments": "none"}, "notes_on_the_results": {"notes": ["Charges from +2 to 0 were calculated, in a supercell of 72 atoms whose images lie 10.5 Å apart. There, at one mean-value k-point, away from Γ, VASP relaxed six defect structures with PBEsol, and then, with r²SCAN, the best at each charge that the defect held. A relaxation stops, often at its first step in the second functional, once it is predicted to gain under 4 meV more in the first or 8 meV in the second, and that gain is counted. One that runs out of steps may have up to 50 meV left. The size correction (after Kumagai and Oba) uses a static permittivity of 9.9 to 15.9 by axis. Of two sites it is on the one that is lowest at a charge of +2, by 0.02 eV in PBEsol. Its other charges were started only there, and on another site its levels may differ.", "VASP then ran DD-RSH-CAM on three of the defect's structures and on the perfect cell, with the atoms held. Those are the states that were stable in r²SCAN or might become so, and the hybrid hasn't tested any other charge. The valence-band top is the perfect cell's highest level, moved by r²SCAN's step from its k-point to the true top, and the gap of 6.9 eV is DD-RSH-CAM's by our DFT code. The 4f electrons of Tb are held in the core, so any band edge, level or trapping that they would bring is left out. DD-RSH-CAM's share of exact exchange falls from 100% at short range to 29% at long range, which is the inverse of the crystal's electronic permittivity, and is half way between at 0.3 Å.", "As the Fermi level rises through the gap, the defect's charge goes from +2 to +1, then 0. (+2/+1) lies 3.59 eV above the valence-band top and 3.33 eV below the conduction-band bottom. (+1/0) lies 5.18 eV above the valence-band top and 1.74 eV below the conduction-band bottom. No negative state was found to be stable in the gap.", "Counting from the valence-band top, the study from r²SCAN's energies, in HSE06's gap of 5.3 eV, has (+2/+1) at 2.50 eV; (+1/0) at 4.15 eV. That puts (+2/+1) 2.80 eV and (+1/0) 1.16 eV below HSE06's conduction-band bottom.", "At a charge of +2, its 3 nearest Y (at first 2.32 Å away) move about 0.25 Å outwards. At a charge of +1, with one unpaired electron and 85% of the atoms' spin on three Y and three Rb, its 3 nearest Y (at first 2.32 Å away) move about 0.1 Å outwards. At a charge of 0, its 3 nearest Y (at first 2.32 Å away) move about 0.1 Å outwards.", "No run was made at a negative charge, since the search stops where PBEsol shows no level of the defect's own for more electrons, so such a state isn't ruled out."]}, "run_times": {"this_property": ["Our DFT code, r²SCAN DFPT permittivity and Born charges with their ground state (8 atoms, 98 k-points, 128-point k-mesh for the field's response in a reduced basis, 576-point k-mesh for the sum of the electric susceptibility): 2.3 min on 4 vCPUs (Intel Xeon).", "Our DFT code, RPA@r²SCAN dielectric matrix at one q-point with its ground state (8 atoms, 9 k-points, 1,232 empty bands, 150 eV screening cutoff): 8 s on 16 vCPUs (AMD EPYC).", "Our DFT code, DD-RSH-CAM single point (8 atoms, 54 k-points): 22 s on 16 vCPUs (Intel Xeon).", "Our DFT code, DD-RSH-CAM's screened stand-in single point with band energies (8 atoms, 54 k-points, bands at 2 k-points): 42 s on 16 vCPUs (Intel Xeon).", "Our DFT code, r²SCAN single point (8 atoms, 98 k-points): 7 s on 4 vCPUs (Intel Xeon).", "Our DFT code, HSE06 single point with band energies (8 atoms, 54 k-points, bands at 2 k-points): 17 s on 16 vCPUs (AMD EPYC).", "Our DFT code, r²SCAN single point with band energies (8 atoms, 225 k-points, bands at 4 k-points): 11 s on 4 vCPUs (Intel Xeon).", "Our DFT code, r²SCAN DFPT Γ-point phonons, permittivity and Born charges with their ground state (8 atoms, 98 k-points, 128-point k-mesh for the field's response in a reduced basis, 576-point k-mesh for the sum of the electric susceptibility): 57 s on 16 vCPUs (AMD EPYC).", "pydefect, finite-size charge corrections, 8 runs: 2 to 3 s each on 4 vCPUs, summing to 17 s.", "Its runs, timed or not, include those on the perfect crystal, and the semilocal search for the defect's structures."]}}